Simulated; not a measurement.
{"formula": "C4H5N9Zn", "space_group": "P2_1/c", "property": "point defect", "of": {"defect": "S on N's site", "site": ["N", "4e", 0.3088, 0.7383, 0.2748]}, "method": {"name": "r²SCAN+rVV10 supercell at one k-point, searched from several starting structures in PBEsol, corrected for its size, and set against HSE06's band edges", "program": "VASP 6.6.1, with our DFT code for the band edges and the permittivity, and pydefect 0.10.1 for the correction"}, "notes": ["Only the nearest neighbours are listed, so longer bonds may be left out.", "The remaining notes are on the crystal's structure and ground state.", "The gap in r²SCAN+rVV10 is typically 20 to 30% too narrow, by our tests."], "caution": "Some of these results are doubtful; see the notes after them.", "structure": {"cell": {"a": 7.669, "b": 13.681, "c": 10.192, "beta": 129.6}, "sites": [["Zn", "4e", 0.0185, 0.1363, 0.4586], ["C", "4e", 0.016, 0.7462, 0.7954], ["C", "4e", 0.2111, 0.6958, 0.8259], ["C", "4e", 0.4375, 0.571, 0.3167], ["C", "4e", 0.4578, 0.6633, 0.4025], ["N", "4e", 0.0784, 0.2287, 0.634], ["N", "4e", 0.0969, 0.1818, 0.3172], ["N", "4e", 0.246, 0.5472, 0.1635], ["N", "4e", 0.2548, 0.2085, 0.2075], ["N", "4e", 0.2819, 0.0418, 0.6305], ["N", "4e", 0.2647, 0.1548, 0.316], ["N", "4e", 0.3088, 0.7383, 0.2748], ["N", "4e", 0.4104, 0.5002, 0.6224], ["N", "4e", 0.4871, 0.0699, 0.7587], ["H", "4e", 0.1506, 0.6304, 0.7458], ["H", "4e", 0.3324, 0.671, 0.9583], ["H", "4e", 0.3954, 0.721, 0.7493], ["H", "4e", 0.3651, 0.1854, 0.0093], ["H", "4e", 0.4034, 0.6481, 0.477]], "relaxed_in": "r²SCAN+rVV10", "starting_structure": "a measured one from the Crystallography Open Database"}, "values": {"stable_charges": null, "transition_levels": null, "formation_energy_with_fermi_level_at_valence_band_top_eV": null, "formation_energy_with_fermi_level_in_mid_gap_eV": null}, "ground_state": {"method": "r²SCAN+rVV10", "program": "our DFT code", "energy_above_hull_meV_per_atom": 242, "magnetic_order": "none"}, "notes_on_the_results": {"notes": ["Charges from +1 to −1 were calculated, in a supercell of 152 atoms whose images lie 10.2 Å apart. There, at one mean-value k-point, away from Γ, VASP relaxed twelve defect structures with PBEsol, and then, with r²SCAN+rVV10, the best at each charge that the defect held. A relaxation stops, often at its first step in the second functional, once it is predicted to gain under 4 meV more in the first or 8 meV in the second, and that gain is counted. One that runs out of steps may have up to 50 meV left. The size correction (after Kumagai and Oba) uses a static permittivity of 3.1 to 3.7 by axis. Of three sites it is on the one that is lowest at a charge of +1, by 0.37 and 0.39 eV in PBEsol. Its other charges were started only there, and on another site its levels may differ. Of the nine sites that N has, only three were calculated.", "The band edges are HSE06's, by our DFT code, 5.6 eV apart. Aligned by the mean electrostatic potential, HSE06's valence-band top lies 0.75 eV below r²SCAN+rVV10's, and its conduction-band bottom 0.57 eV above r²SCAN+rVV10's, whose gap is 4.31 eV with the supercell's settings. Unless it is said below, a deep level stays put while those edges move, so its depth changes by that edge's shift.", "The defect's levels aren't settled, since at a charge of −1 a run didn't finish or didn't settle.", "The study goes on without counting those runs of the defect, so none of the numbers below is settled. As the Fermi level rises through the gap, the defect's charge goes from +1 to −1. (+1/−1) lies 3.09 eV above the valence-band top and 2.53 eV below the conduction-band bottom. It takes more than one electron at once (negative U), and there the charge 0 lies 0.13 eV higher. A missing state could only deepen the donor level.", "At a charge of +1, it has 2 C at 1.80 Å and 1 H at 1.99 Å, where N had 1 H at 1.02 Å and 2 C at 1.47 Å, and lies 0.4 Å off the site, and one H atom has moved 1.5 Å away from the defect's site. At a charge of −1, it has 1 C at 1.81 Å, where N had 1 H at 1.02 Å and 1 C at 1.47 Å (of which 1 H is now 2.54 Å away), and lies 0.7 Å off the site, and 2 H atoms have moved 2.3 to 2.5 Å off their sites.", "Formation energy, not settled: 2.42 eV with the Fermi level in mid-gap (−0.40 eV at the valence-band top and 0.17 eV at the conduction-band bottom), with chemical potentials, counted from the elements at 0 K, of −1.28 eV for S and 0.00 eV for N, in equilibrium with elemental C, solid C₃H₆N₆, solid ZnCN₂ from the Materials Project and solid ZnS from the Materials Project. By these energies the crystal can't form from H₂ and N₂ at 1000 K and 1 bar (−0.71 eV for H and −1.03 eV for N), so, of the growths that its competing phases allow, the one that needs the least of those gases is taken, whether or not it is the best. Where the energy is below zero, the defect would form until it had moved the Fermi level. These energies put the crystal 236 meV per atom above its competing phases of other formulas, so it is taken as level with them, which narrows the chemical potentials' range or fixes them.", "At a charge of −1 the defect can capture a hole from the valence-band top, which frees 2.97 eV. Its luminescence isn't settled, since its levels aren't, so these numbers are only for information. The atoms then move, by 6.5 amu^½ Å in mass-weighted distance, and give 1.01 eV to phonons, so the emission peaks at 1.96 eV. Of that relaxation, 0.15 eV is the correction for the cell's size, mostly for the ions' polarisation beyond it. The motion and its forces are only those within the cell. By the forces that set off that motion, the phonons' mean energy is 41 meV, and so the Huang–Rhys factor is 24. That makes the band 0.48 eV wide at half its height in the cold, and 0.59 eV at 300 K. The two states' parabolas cross 0.95 eV up, which is the classical barrier to capture without light. Any error in HSE06's gap passes into these energies. This capture is at the level (0/−1), 2.97 eV above the valence-band top and 2.66 eV below the conduction-band bottom. That isn't among the levels above, since the state at a charge of 0 misses being stable by 0.13 eV where it comes nearest. In that state, with one unpaired electron and 76% of the atoms' spin on one S, it has 1 C at 1.80 Å, where N had 1 H at 1.02 Å and 1 C at 1.47 Å (of which 1 H is now 2.52 Å away), and lies 0.9 Å off the site, and 2 H atoms have moved 2.3 to 2.5 Å off their sites.", "At a charge of −1 at least one starting structure didn't settle, or rearranged the whole cell, and is left out.", "The remaining notes are on the crystal's structure and ground state.", "Its volume ends 7% smaller than in the measured structure from which it began. The calculation leaves out thermal and zero-point expansion."], "on_the_method": {"known_error": "Twenty donors' levels were 0.15 eV from measured ones on average, but the seven deeper than 0.1 eV were 0.4 off and the worst 1.4; formation energies were 0.5 eV off for Schottky and Frenkel pairs, nearly all in halides, and a like calculation of neutral oxygen vacancies was 0.8 eV off."}}, "run_times": {"this_property": ["Our DFT code, r²SCAN single point, 2 runs (76 atoms): 13 s (12 k-points) and 20 s (48 k-points) on 16 vCPUs (AMD EPYC).", "Our DFT code, r²SCAN single point with band energies, 3 runs (76 atoms): from 16 s (12 k-points, bands at 14 k-points) to 40 s (12 k-points, bands at 74 k-points) on 16 vCPUs (AMD EPYC), summing to 74 s.", "Our DFT code, HSE06 single point (76 atoms, 8 k-points): 3.3 min on 32 vCPUs (AMD EPYC).", "Our DFT code, r²SCAN DFPT Γ-point phonons, permittivity and Born charges with their ground state (76 atoms, 12 k-points, further k-points of its own for the field's response): 4.5 min on 16 vCPUs (AMD EPYC).", "pydefect, finite-size charge corrections, 12 runs: 2 to 3 s each on 4 vCPUs, summing to 29 s.", "Its runs, timed or not, include those on the perfect crystal, and any on an element, but not those behind its hull of competing phases."]}}